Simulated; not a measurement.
{"formula": "SrRh6As4", "space_group": "P-6m2", "property": "phonon-limited electrical resistivity", "method": {"name": "Harmonic phonons and their coupling to the electrons by linear response in r²SCAN, without spin–orbit coupling, and then the Boltzmann equation, whose result our own script scales to the converged plasma energy", "program": "dft", "known_error": "In our tests it gave 0.35 to 1.6 times the measured resistivities of 37 compounds, and typically 0.85 times."}, "notes": ["The mesh of phonons stands for a supercell 12 Å wide. The electrons' smearing of 0.4 eV, with which the phonons were calculated, can hide a weak charge-density wave. For the sums over the Fermi surface, the phonons and their coupling were interpolated onto a much denser mesh.", "The resistivity that is given without an axis is the inverse of the conductivity's mean over directions, the mean free path is a mean too, and the plasma energy a root mean square.", "In our tests on 20 superconductors, λ in r²SCAN was typically 1.5 times the value inferred from experiment."], "caution": "Some of these results are doubtful; see the notes after them.", "values": {"resistivity_300K_microohm_cm": 55, "resistivity_by_axis_300K_microohm_cm": {"a": 53, "c": 57}, "resistivity_rise_300K_percent_per_K": 0.36, "resistivity_77K_microohm_cm": 9.1, "resistivity_of_8nm_wire_along_best_of_three_axes_300K_microohm_cm": 75, "current_weighted_mean_free_path_300K_nm": 3.8, "drude_lifetime_300K_fs": 9.3, "electronic_thermal_conductivity_by_wiedemann_franz_300K_W_per_m_K": 13, "plasma_energy_eV": 3.1, "plasma_energy_by_axis_eV": {"a": 3.1, "c": 3.1}, "root_mean_square_fermi_speed_1e6_m_per_s": 0.36, "states_of_both_spins_at_fermi_level_per_eV_per_atom": 0.46, "electron_phonon_coupling_lambda": 0.45, "transport_electron_phonon_coupling": 0.46, "phonon_energy_below_which_half_of_the_transport_coupling_lies_meV": 16, "phonon_energy_below_which_half_of_the_resistivity_at_77K_lies_meV": 13}, "structure": {"cell": {"a": 7.242, "c": 3.837}, "sites": [["Sr", "1a", 0, 0, 0], ["Rh", "3j", 0.5347, 0.4653, 0], ["Rh", "3k", 0.2022, 0.7978, 0.5], ["As", "1c", "1/3", "2/3", 0], ["As", "3k", 0.8092, 0.1908, 0.5]], "relaxed_in": "r²SCAN", "starting_structure": "a measured one from the Crystallography Open Database"}, "ground_state": {"method": "r²SCAN", "program": "dft", "energy_above_hull_meV_per_atom": 15, "magnetic_order": "none"}, "notes_on_the_results": {"notes": ["In μΩ cm, the resistivity is 1207 times the transport coupling, λ_tr, over the square of the plasma energy in eV, times 0.96 for how fully 300 K excites the phonons, and times 1.00 for the rest: the current favours the states that scatter least, and the bands change within kT of the Fermi level. The rise with temperature and the value at 77 K are by Ziman's formula, which at 77 K lay 10 to 80% above the full Boltzmann equation in our tests.", "The wire is a square one along a, the best of three directions at right angles, whose walls scatter every electron diffusely. Wires in other directions may differ: in our two tests on cubic metals, they gave up to 7% more in NiAl, and about twice as much in ReO₃.", "The mean free path isn't scaled to the converged plasma energy, and its convergence with the mesh for the Fermi surface wasn't checked. With an eighth of the points on the mesh for the Fermi surface, the resistivity comes out within 1%, and the wire's differs by under 1%. The full mesh's density of states is within 3% of the converged one. The phonons' own mesh wasn't refined. At q = (0, 0, 0.5) and q = (0.5, 0, 0.5) in the reciprocal axes of the cell that is given, where a distortion would double the primitive cell, the phonons are merely interpolated, so an instability there could be missed."]}, "run_times": {"this_property": ["r²SCAN single point, 2 runs (11 atoms): 16 s (96 k-points) and 51 s (637 k-points) on 4 vCPUs (Intel Xeon).", "r²SCAN relaxation (11 atoms, 250 k-points, 2 steps): 34 s on 4 vCPUs (Intel Xeon).", "r²SCAN DFPT electron–phonon coupling with its ground state, Boltzmann resistivity and Eliashberg equations (11 atoms, 324 k-points, 12-point q-mesh, 6,144-point fine k- and q-mesh): 19 min on 60 vCPUs (Intel Xeon).", "Together these used 19 vCPU-hours."]}}